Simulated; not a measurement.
{"material": "amorphous SiO₂/largely crystalline HfO₂ with an oxide layer of 75% Na and 25% Dy", "family": "dipole layers between amorphous silica and largely crystalline hafnia", "design": {"dopant": "Na", "codopant": "Dy", "share": 25}, "added_cations_1e14_per_cm2": {"Dy": 1.81, "Na": 5.44}, "method": "Learned potentials made this structure. NEP89 quenched the two films, and PET-MAD relaxed them, and then, with every mass set to 25 u, melted the middle of the stack at 5000 K, held it at 3200 K for 4.5 ps, cooled it to 1400 K in 9 ps and then to 100 K, and relaxed it. r²SCAN in our DFT code at 500 eV (PAW, Γ point, dipole correction) then relaxed it for up to 12 steps, towards 0.12 eV/Å. Atoms tagged 0 stayed where the potentials put them, and those tagged 2 moved as one body. The undoped stacks' and crystalline oxides' values were calculated beforehand in our DFT code, with the same PAW files. A threshold shift is the vacuum step of a blank, which is the same stack with a layer of HfO₂, less this stack's. The learned potential is poor for open 4f shells, so it melted Y in place of Dy, and only the DFT relaxation tells the two apart. There Dy is trivalent, with its 4f electrons held in the core, so their levels are left out of the gap.", "check_against_measurements": "This method missed its check: for six elements, differences between mean shifts were 0.32 V off, where 0.25 was allowed and predicting no change gives 0.44. That supports a large change's direction, and not its size. The other quantities are unchecked. Measured with Dy alone, in other stacks: about −0.25 V from a 1 nm cap, of which an unknown share reached the interface (Van Elshocht et al., Journal of Vacuum Science and Technology B 27, 209, 2009). No measured shift was compared for Na.", "limits": "There is no silicon channel, gate metal or fixed charge, and the layer was put at the interface by hand. The potentials have no explicit long-range electrostatics. PET-MAD's energies favour large dipoles more than r²SCAN's do, so it probably exaggerates differences between layers. The slab's free faces can set its gap. The melt's height is fixed by an assumed volume for each oxide, which the added thickness mostly repeats.", "note": "This is one small glass. Its step scatters from glass to glass by 0.6 to 1.2 V, depending on the layer, so only the mean of many is a prediction. A state's shares are as our DFT code divides it among the atoms, and another division would give other shares.", "caution": "Some of these results are doubtful; see the notes after them.", "zero_of_the_shifts": "The blank only adds HfO₂ to HfO₂, which should shift nothing, yet its vacuum step lies 0.26 ± 0.05 V from that of the stack with no layer, for an unknown cause. So the zero of these shifts is unsure by about that much, and those from the blank were mostly more negative than the measured ones.", "threshold_shift_of_all_cells_V": {"mean": -1.34, "standard_error": 0.082, "cells": 127, "mean_from_the_stack_with_no_layer": -1.087}, "r2SCAN": {"vacuum_step_hafnia_less_silica_eV": -1.281, "slab_gap_eV": 3.498, "highest_filled_state_shares": {"Si": 0.03, "O": 0.94, "Hf": 0.0, "Na": 0.01, "Dy": 0.02}, "lowest_empty_state_shares": {"Si": 0.0, "O": 0.4, "Hf": 0.59, "Na": 0.0, "Dy": 0.0}, "threshold_shift_V": -0.861, "largest_force_left_eV_per_angstrom": 0.12, "dopants": {"Dy": {"effective_coordination_number": 5.02, "oxygen_bond_angstrom": 2.251, "share_of_its_oxygens_on_Si": 0.64, "share_of_its_oxygens_on_Hf": 0.55}, "Na": {"effective_coordination_number": 3.93, "oxygen_bond_angstrom": 2.396, "share_of_its_oxygens_on_Si": 0.91, "share_of_its_oxygens_on_Hf": 0.32}}, "Si_O_Si_bridges": 39, "oxygens_on_one_Si": 18, "O_O_bonds": 0}, "structure_from_the_learned_potentials": {"cell_angstrom": [10.5, 10.5, 29.0], "elements": "Si Si O O O Si O Si Si O O Si O O Si O O O O O O Si O O Si Si Si Si O O O Si O O O O Si O Si O O O O O Si O O O Si O O Si O Si O O Si O O O Si O Si O O O O O Si O Si O Hf O Hf O O O O O O O O O Hf Hf Hf Hf O O O O O O O Hf Hf Hf O O O O O Hf Hf O O O O Hf O Hf O O O Hf O Hf Hf O Hf O O Hf O O O O Hf Hf Hf O Hf O O O O O Hf O Hf O O O O O O Na Na Dy O Na Dy Na O O Na Na", "tags": "11010011101110000100101101000010011000100000001101111100010111110011101111111111112121212122211211222122222122221212212212121221212111212111122211111111111111", "positions_angstrom": [[8.871, 6.123, 12.254], [5.68, 7.485, 9.794], [6.332, 1.3, 5.494], [1.554, 2.711, 11.777], [5.314, 8.679, 8.701], [4.929, 1.329, 6.348], [2.681, 0.342, 12.388], [8.163, 3.367, 10.812], [3.12, 5.838, 14.952], [9.841, 3.925, 7.221], [6.769, 2.684, 11.222], [7.905, 10.414, 13.481], [1.568, 1.824, 14.212], [1.359, 10.039, 5.741], [8.41, 9.022, 7.688], [3.289, 8.158, 5.921], [5.456, 6.79, 6.717], [8.304, 4.761, 11.644], [3.045, 9.826, 7.934], [9.927, 9.384, 7.259], [4.498, 6.529, 10.307], [8.284, 3.799, 7.683], [1.108, 0.639, 10.336], [2.742, 6.703, 16.283], [10.483, 0.13, 6.386], [0.255, 5.759, 14.379], [7.74, 1.018, 6.268], [6.879, 6.454, 7.412], [4.402, 2.863, 6.428], [0.426, 1.409, 7.256], [8.818, 9.525, 14.501], [3.821, 6.833, 6.7], [3.861, 0.31, 5.657], [3.953, 2.567, 12.933], [0.463, 7.34, 14.666], [8.003, 7.577, 7.083], [0.567, 2.962, 7.647], [3.082, 6.84, 8.178], [0.511, 2.136, 10.645], [7.867, 2.301, 7.255], [8.279, 9.181, 9.28], [9.19, 0.723, 5.515], [6.716, 6.516, 9.031], [3.444, 5.372, 6.074], [4.472, 10.071, 8.707], [1.948, 3.514, 7.073], [8.214, 1.481, 13.589], [3.906, 0.162, 10.121], [2.856, 9.693, 6.303], [7.922, 6.645, 13.469], [9.45, 2.369, 11.059], [3.322, 5.793, 9.4], [6.478, 8.182, 11.019], [5.569, 3.974, 15.615], [8.104, 3.951, 9.274], [0.556, 2.949, 9.265], [3.469, 4.04, 7.023], [1.706, 5.039, 14.54], [7.447, 10.14, 7.05], [6.275, 10.353, 13.697], [2.502, 1.894, 12.879], [2.152, 8.714, 10.927], [1.412, 0.76, 15.429], [1.476, 9.721, 14.939], [3.98, 4.497, 8.528], [5.157, 0.792, 7.881], [2.071, 5.439, 10.231], [8.287, 9.814, 11.944], [2.409, 10.25, 10.881], [7.414, 4.981, 6.987], [8.054, 8.683, 10.851], [8.987, 7.347, 11.127], [7.719, 5.902, 15.313], [2.2, 0.505, 19.189], [7.818, 10.195, 19.496], [4.06, 3.68, 17.913], [9.601, 3.128, 19.8], [3.615, 6.664, 13.701], [10.148, 5.678, 18.527], [9.551, 5.023, 15.162], [6.534, 4.353, 14.357], [9.727, 0.43, 19.086], [2.442, 9.566, 23.497], [4.574, 6.481, 18.577], [2.44, 2.881, 21.972], [2.732, 2.151, 18.067], [5.939, 8.13, 21.978], [9.055, 7.236, 18.327], [4.19, 6.727, 21.492], [5.789, 3.526, 19.836], [9.441, 9.562, 23.502], [7.69, 9.249, 21.685], [2.439, 1.505, 23.444], [6.588, 4.371, 16.88], [4.139, 4.663, 15.444], [4.192, 0.216, 23.069], [2.699, 7.322, 18.091], [10.232, 8.882, 15.656], [2.44, 6.756, 23.447], [0.69, 9.249, 21.682], [0.693, 6.728, 21.491], [2.272, 5.729, 19.248], [0.69, 3.999, 21.679], [5.94, 2.882, 21.972], [7.691, 0.215, 23.07], [2.438, 4.314, 23.498], [7.688, 6.729, 21.491], [2.536, 3.273, 19.926], [4.189, 1.478, 21.488], [7.691, 5.465, 23.071], [0.693, 1.477, 21.486], [9.44, 2.881, 21.972], [0.969, 3.127, 17.826], [5.942, 4.31, 23.501], [5.939, 9.228, 19.847], [4.19, 5.465, 23.073], [7.692, 1.477, 21.487], [6.012, 7.75, 17.766], [0.691, 5.465, 23.07], [9.441, 6.752, 23.445], [0.7, 9.677, 19.467], [4.191, 4.0, 21.684], [8.956, 7.337, 16.351], [9.44, 8.131, 21.976], [0.678, 8.503, 17.812], [4.193, 9.252, 21.681], [9.44, 1.501, 23.44], [7.652, 9.098, 17.899], [2.441, 8.132, 21.975], [4.078, 10.013, 19.512], [0.691, 0.216, 23.068], [2.679, 1.11, 16.387], [4.103, 4.79, 19.594], [5.506, 2.357, 15.833], [5.94, 9.559, 23.506], [4.136, 8.909, 17.827], [9.441, 4.312, 23.499], [7.444, 1.401, 18.362], [5.946, 2.681, 18.042], [9.38, 8.575, 19.901], [0.662, 4.32, 19.458], [5.941, 1.5, 23.439], [7.691, 4.0, 21.682], [5.938, 6.751, 23.447], [4.637, 1.15, 18.48], [6.215, 7.155, 15.918], [2.499, 8.55, 19.876], [4.784, 2.532, 10.13], [5.624, 7.752, 13.386], [9.52, 2.092, 17.752], [7.286, 6.534, 18.612], [2.384, 4.915, 12.298], [6.223, 2.214, 13.312], [2.184, 8.386, 13.228], [0.005, 0.717, 16.286], [10.392, 5.782, 12.753], [4.723, 0.195, 15.611], [0.738, 7.227, 10.212]]}, "structure_after_r2SCAN": {"cell_angstrom": [10.5, 10.5, 29.0], "elements": "Si Si O O O Si O Si Si O O Si O O Si O O O O O O Si O O Si Si Si Si O O O Si O O O O Si O Si O O O O O Si O O O Si O O Si O Si O O Si O O O Si O Si O O O O O Si O Si O Hf O Hf O O O O O O O O O Hf Hf Hf Hf O O O O O O O Hf Hf Hf O O O O O Hf Hf O O O O Hf O Hf O O O Hf O Hf Hf O Hf O O Hf O O O O Hf Hf Hf O Hf O O O O O Hf O Hf O O O O O O Na Na Dy O Na Dy Na O O Na Na", "tags": "11010011101110000100101101000010011000100000001101111100010111110011101111111111112121212122211211222122222122221212212212121221212111212111122211111111111111", "positions_angstrom": [[8.992, 6.199, 12.234], [5.692, 7.49, 9.802], [6.332, 1.3, 5.494], [1.622, 2.782, 11.755], [5.314, 8.679, 8.701], [4.929, 1.329, 6.348], [2.738, 0.428, 12.388], [8.229, 3.429, 10.828], [3.319, 6.054, 14.939], [9.841, 3.925, 7.221], [6.828, 2.781, 11.269], [7.996, 10.508, 13.472], [1.683, 1.968, 14.208], [1.359, 10.039, 5.741], [8.41, 9.022, 7.688], [3.289, 8.158, 5.921], [5.456, 6.79, 6.717], [8.44, 4.832, 11.629], [3.045, 9.826, 7.934], [9.927, 9.384, 7.259], [4.507, 6.532, 10.302], [8.284, 3.799, 7.683], [1.14, 0.682, 10.368], [2.904, 6.885, 16.279], [10.483, 0.13, 6.386], [0.447, 5.942, 14.31], [7.74, 1.018, 6.268], [6.879, 6.454, 7.412], [4.402, 2.863, 6.428], [0.426, 1.409, 7.256], [8.962, 9.645, 14.468], [3.821, 6.833, 6.7], [3.861, 0.31, 5.657], [4.038, 2.653, 12.891], [0.629, 7.528, 14.589], [8.003, 7.577, 7.083], [0.567, 2.962, 7.647], [3.082, 6.84, 8.178], [0.552, 2.185, 10.663], [7.867, 2.301, 7.255], [8.279, 9.181, 9.28], [9.19, 0.723, 5.515], [6.716, 6.516, 9.031], [3.444, 5.372, 6.074], [4.472, 10.071, 8.707], [1.948, 3.514, 7.073], [8.31, 1.572, 13.545], [3.93, 0.194, 10.114], [2.856, 9.693, 6.303], [8.08, 6.737, 13.469], [9.495, 2.414, 11.085], [3.332, 5.796, 9.396], [6.505, 8.193, 11.021], [5.752, 4.151, 15.598], [8.104, 3.951, 9.274], [0.556, 2.949, 9.265], [3.469, 4.04, 7.023], [1.918, 5.254, 14.471], [7.447, 10.14, 7.05], [6.377, 10.446, 13.765], [2.583, 1.99, 12.85], [2.207, 8.774, 10.956], [1.56, 0.93, 15.447], [1.662, 9.883, 14.986], [3.98, 4.497, 8.528], [5.157, 0.792, 7.881], [2.092, 5.444, 10.251], [8.291, 9.854, 11.938], [2.448, 10.31, 10.894], [7.414, 4.981, 6.987], [8.072, 8.713, 10.847], [9.045, 7.408, 11.102], [7.923, 6.037, 15.322], [2.406, 0.722, 19.201], [8.023, 10.397, 19.479], [4.262, 3.89, 17.907], [9.8, 3.371, 19.8], [3.842, 6.916, 13.73], [10.356, 5.898, 18.534], [9.767, 5.208, 15.14], [6.718, 4.473, 14.334], [9.935, 0.65, 19.079], [2.649, 9.842, 23.491], [4.768, 6.696, 18.554], [2.647, 3.158, 21.965], [2.926, 2.363, 18.07], [6.146, 8.407, 21.971], [9.264, 7.446, 18.323], [4.397, 7.004, 21.485], [5.993, 3.745, 19.821], [9.649, 9.838, 23.495], [7.897, 9.526, 21.678], [2.646, 1.782, 23.438], [6.799, 4.553, 16.842], [4.338, 4.873, 15.427], [4.399, 0.493, 23.062], [2.891, 7.535, 18.074], [10.396, 9.038, 15.618], [2.648, 7.032, 23.44], [0.898, 9.525, 21.675], [0.9, 7.004, 21.484], [2.479, 5.954, 19.244], [0.897, 4.275, 21.672], [6.147, 3.159, 21.965], [7.898, 0.491, 23.064], [2.645, 4.59, 23.492], [7.896, 7.006, 21.484], [2.744, 3.499, 19.917], [4.396, 1.754, 21.481], [7.898, 5.742, 23.064], [0.9, 1.754, 21.479], [9.648, 3.158, 21.965], [1.161, 3.333, 17.837], [6.149, 4.587, 23.494], [6.144, 9.44, 19.842], [4.397, 5.742, 23.066], [7.899, 1.754, 21.48], [6.223, 7.936, 17.734], [0.898, 5.741, 23.063], [9.648, 7.029, 23.438], [0.903, 9.884, 19.447], [4.398, 4.276, 21.677], [9.166, 7.496, 16.349], [9.648, 8.408, 21.969], [0.869, 8.705, 17.798], [4.401, 9.528, 21.674], [9.648, 1.778, 23.434], [7.86, 9.297, 17.885], [2.649, 8.408, 21.968], [4.282, 10.218, 19.482], [0.898, 0.493, 23.061], [2.816, 1.314, 16.405], [4.306, 5.007, 19.574], [5.653, 2.538, 15.841], [6.147, 9.836, 23.499], [4.345, 9.118, 17.794], [9.648, 4.588, 23.492], [7.632, 1.603, 18.382], [6.14, 2.879, 18.036], [9.59, 8.8, 19.894], [0.872, 4.54, 19.451], [6.149, 1.776, 23.432], [7.898, 4.276, 21.675], [6.145, 7.027, 23.44], [4.831, 1.356, 18.457], [6.437, 7.341, 15.899], [2.702, 8.771, 19.858], [4.882, 2.574, 10.128], [5.828, 8.04, 13.502], [9.71, 2.306, 17.771], [7.501, 6.729, 18.574], [2.683, 4.992, 12.292], [6.322, 2.34, 13.347], [2.343, 8.556, 13.237], [0.146, 0.907, 16.284], [10.536, 5.92, 12.704], [4.844, 0.327, 15.68], [0.82, 7.269, 10.25]]}, "notes_on_the_results": {"known_limit": "Where our DFT code holds a lanthanide's 4f shell in the core, it uses pslibrary's PAW files with an added f projector. That projector was set by agreement with VASP, so a repeat in VASP isn't wholly independent. "}, "run_times": ["melt and quench of 2 cells with the learned potential PET-MAD, 64 runs (158 atoms): 2,603 to 5,170 s each on 4 vCPUs (AMD EPYC, Intel Xeon).", "r²SCAN relaxation in our DFT code, 127 runs (158 atoms): 119 to 779 s each on 16 vCPUs (AMD EPYC, Intel Xeon).", "HSE06 single point in our DFT code, 4 runs (158 atoms): 431 to 1,361 s each on 16 vCPUs (AMD EPYC, Intel Xeon)."]}